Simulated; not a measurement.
{"formula": "Y6Ir5Ga7", "space_group": "P6_3/mcm", "property": "Mössbauer parameters", "of": {"nucleus": "193Ir"}, "method": {"name": "r²SCAN", "program": "dft", "known_error": "These runs use's own PAW data, which differ from the ground state's."}, "notes": ["Spin–orbit coupling is left out, which can move the gradients at and beside Ir. In our tests it moved some heavy elements' by next to nothing, and Bi's in Bi₂Se₃ by over half.", "The line was fitted to shifts from −2.26 to +0.26 mm/s, so one outside that range may be further off."], "caution": "Some of these results are doubtful; see the notes after them.", "structure": {"cell": {"a": 9.418, "c": 8.498}, "sites": [["Y", "12k", 0.3272, 0, 0.0556], ["Ir", "4d", "1/3", "2/3", 0], ["Ir", "6g", 0.8284, 0, 0.25], ["Ga", "2b", 0, 0, 0], ["Ga", "12j", 0.1676, 0.6707, 0.25]], "relaxed_in": "r²SCAN", "starting_structure": "a guess, made by putting other elements into another crystal's structure, and relaxing or resizing it with learned potentials"}, "values": {"sites": {"Ir1": {"isomer_shift_mm_per_s": 0.09, "quadrupole_splitting_mm_per_s": 0.34, "Vzz_1e21_V_per_m2": 2.23, "asymmetry": 0, "Vzz_axis": "along c"}, "Ir2": {"isomer_shift_mm_per_s": 0.37, "quadrupole_splitting_mm_per_s": 2.01, "Vzz_1e21_V_per_m2": 13.0, "asymmetry": 0.09, "Vzz_axis": "along c"}}, "mean_isomer_shift_mm_per_s": 0.25}, "ground_state": {"method": "r²SCAN", "program": "dft", "energy_above_hull_meV_per_atom": 0, "magnetic_order": "none"}, "notes_on_the_results": {"notes": ["The parameters are for atoms at rest. Velocities are for the γ ray of 73 keV. The splitting has the sign of eQVzz, for the ground level's tabulated quadrupole moment Q of +751 mb (Stone, IAEA, INDC(NDS)-0833, 2021). A site's number counts its element's sites in the structure's order.", "At Ir1, a coarser mesh of k-points changes the quadrupole splitting by 0.03 mm/s.", "By Löwdin's projections in the DFT code, Ir1's d orbitals hold 8.03 electrons, and dxy + dx²−y² − (dxz + dyz)/2 − dz² is +0.07, with z along the axis of Vzz; Ir2's d orbitals hold 8.03 electrons, and dxy + dx²−y² − (dxz + dyz)/2 − dz² is −0.11, with z along the axis of Vzz. These counts move charge from anions to cations, so they compare only between sites with like neighbours, and to about 0.03 electron. A positive imbalance makes Vzz more positive, but uneven p orbitals, which aren't counted, often outweigh it.", "The isomer shift is against Ir metal, from the density at the nucleus by a straight line that is fitted to the measured shifts of 7 sites. So few sites make the known error itself unsure, and five of them are complex ions, which we calculated in salts of our own choice."]}, "run_times": {"this_property": ["r²SCAN single point with electric field gradients (36 atoms, 6×6×6 k-mesh): 87 s on 4 vCPUs (Intel Xeon).", "r²SCAN single point with electric field gradients on a coarser k-mesh as a check (36 atoms, 5×5×5 k-mesh): 2.5 min on 4 vCPUs (Intel Xeon).", "r²SCAN single point (36 atoms, 162 k-points): 84 s on 16 vCPUs (Intel Xeon).", "Together these used 38 vCPU-minutes."]}}